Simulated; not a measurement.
{"formula": "KNaNdTaO5", "space_group": "P4/nmm", "property": "Seebeck coefficient against doping and temperature", "of": {"carriers": "holes"}, "method": {"name": "Boltzmann equation at a constant relaxation time, on HSE06's bands without spin–orbit coupling, as our own script fitted them to its levels and r²SCAN's", "program": "Our DFT code and BoltzTraP2 26.3.1", "known_error": "In our only tests with gaps over 1 eV in r²SCAN, on three oxides and TiCoSb, whose gaps reach 2.2 eV, it fell short of all 14 measured coefficients, typically by a third. Those tests were with spin–orbit coupling."}, "notes": ["BoltzTraP2 interpolated the bands from 67 k-points that symmetry leaves distinct, and misses further points near the edges by about 1 meV.", "Each mass is that of one parabolic band with as many holes and the same conductivity or Seebeck coefficient.", "While one sign of carrier conducts, the coefficient depends on how the relaxation time changes with energy, and not on its length. The second set of values has scattering in proportion to the density of states, which in doped crystals missed measurements by more, nearly always falling short, and sometimes had the wrong sign.", "The highest power factor is sought among the dopings of 10¹⁷ to 10²¹ per cm³ that give the coefficient the carriers' own sign, and leave the Fermi level within 0.5 eV of the gap.", "Doping only moves the Fermi level in the static crystal's bands, which is crude at 10²¹ per cm³. Phonon drag and polarons are left out, and whether the crystal can be so doped or so heated isn't calculated.", "The remaining notes are on the crystal's structure and ground state.", "Nd is calculated as trivalent, with its 4f electrons held in the core, so their moment and levels are left out. Its PAW file is pslibrary's, regenerated with an added f projector that was set by agreement with VASP.", "The gap in r²SCAN is usually too narrow, but the 4f levels that are left out, above all Pr's and Tb's, can really lie inside a wide gap, and make the real one narrower still.", "The ground state's values with spin–orbit coupling are our DFT code's without it, plus the changes that VASP finds in r²SCAN, since our DFT code can't add it with our PAW files that hold 4f electrons in the core."], "caution": "Some of these results are doubtful; see the notes after them.", "structure": {"origin_choice": 2, "cell": {"a": 5.742, "c": 8.246}, "sites": [["K", "2a", 0.75, 0.25, 0], ["Na", "2c", 0.25, 0.25, 0.2409], ["Nd", "2b", 0.75, 0.25, 0.5], ["Ta", "2c", 0.25, 0.25, 0.7431], ["O", "2c", 0.25, 0.25, 0.9664], ["O", "8j", 0.0201, 0.0201, 0.6726]], "relaxed_in": "r²SCAN", "starting_structure": "a calculated one from the Materials Project"}, "values": {"net_doping_per_cm3": [1e+18, 1e+19, 1e+20, 1e+21], "seebeck_coefficient_microvolt_per_K": {"300 K": [596, 398, 200, 42], "600 K": [664, 465, 268, 99], "900 K": [717, 518, 322, 145]}, "seebeck_coefficient_with_scattering_by_density_of_states_microvolt_per_K": {"300 K": [583, 384, 186, 5], "600 K": [633, 434, 236, 41], "900 K": [669, 471, 272, 80]}, "seebeck_coefficient_by_axis_microvolt_per_K": {"a": {"300 K": [596, 398, 200, 42], "600 K": [664, 465, 268, 99], "900 K": [716, 518, 322, 144]}, "c": {"300 K": [609, 420, 301, 332], "600 K": [1019, 830, 630, 362], "900 K": [1079, 885, 683, 452]}}, "conductivity_over_relaxation_time_1e18_per_ohm_m_s": {"300 K": [0.016, 0.16, 1.6, 11], "600 K": [0.014, 0.14, 1.3, 10], "900 K": [0.011, 0.11, 1.1, 9.0]}, "conductivity_over_relaxation_time_by_axis_1e18_per_ohm_m_s": {"a": {"300 K": [0.024, 0.24, 2.3, 17], "600 K": [0.02, 0.2, 2.0, 15], "900 K": [0.017, 0.17, 1.6, 14]}, "c": {"300 K": [5.9e-07, 5.7e-06, 4.6e-05, 0.0034], "600 K": [4e-06, 4.1e-05, 0.00046, 0.013], "900 K": [1.9e-05, 0.00019, 0.002, 0.033]}}, "fermi_level_below_the_valence_band_top_eV": {"300 K": [-0.13, -0.07, 0.0, 0.15], "600 K": [-0.3, -0.18, -0.05, 0.13], "900 K": [-0.49, -0.31, -0.13, 0.09]}, "conductivity_mass_in_electron_masses": {"300 K": [1.8, 1.8, 1.8, 2.5], "600 K": [2.1, 2.1, 2.1, 2.7], "900 K": [2.5, 2.5, 2.6, 3.1]}, "seebeck_mass_in_electron_masses": {"300 K": [2.2, 2.2, 2.1, 1.4], "600 K": [1.9, 1.9, 1.8, 1.8], "900 K": [1.9, 1.9, 1.9, 1.9]}, "highest_power_factor_over_relaxation_time_1e10_W_per_m_K2_s": {"300 K": 6.4, "600 K": 12, "900 K": 19}, "doping_at_that_power_factor_per_cm3": {"300 K": 1e+20, "600 K": 3e+20, "900 K": 8e+20}, "seebeck_coefficient_at_that_power_factor_microvolt_per_K": {"300 K": 171, "600 K": 171, "900 K": 157}, "gap_of_these_bands_eV": 4.98}, "ground_state": {"method": "r²SCAN", "program": "our DFT code", "energy_above_hull_meV_per_atom": 0, "magnetic_order_without_4f_moments": "none"}, "notes_on_the_results": {"notes": ["The bands are r²SCAN's, corrected by a fit to HSE06's own levels at 41 k-points. Near the edges the fit misses a point that is left out of it by about 3 meV, on average.", "The bands have a gap of 4.98 eV, against a gap of 3.94 eV in r²SCAN. The 4f electrons of Nd are held in the core. That leaves out their moments, which would scatter the carriers, and their levels, which may lie in the gap and trap them.", "Within 0.3 eV of their top, the valence bands have maxima at Γ (one valley) and at X (2 valleys, 0.28 eV lower). Valleys with a barrier of under 15 meV between them count as one.", "These bands leave out spin–orbit coupling, which our DFT code can't give with the PAW files that we made to hold 4f in the core. It would change the coefficient wherever it splits or moves a band's edge. In VASP's r²SCAN, the bands have a gap of 3.96 eV with it, and a gap of 3.96 eV without.", "The values without an axis are for grains of all orientations side by side. It can conduct under 5% as well along c as it does at best, so the coefficient there is of little use."]}, "run_times": {"this_property": ["Our DFT code, r²SCAN single point with band energies, 3 runs (18 atoms, 36 k-points): from 11 s (bands at 3 k-points) to 18 s (bands at 24 k-points) on 4 vCPUs (Intel Xeon), summing to 42 s.", "Our DFT code, r²SCAN single point with band energies (18 atoms, 36 k-points, bands at 64 k-points): 9 s on 16 vCPUs (Intel Xeon).", "Gaussian-process model of a hybrid's correction to the bands, 3 runs: 1 to 2 s each on 4 vCPUs (AMD EPYC), summing to 5 s.", "Our DFT code, HSE06 single point with band energies, 2 runs (18 atoms, 32 k-points, light settings): 3.2 min (bands at 18 k-points) and 3.4 min (bands at 13 k-points) on 16 vCPUs (Intel Xeon).", "BoltzTraP2, band interpolation and Boltzmann transport (18 atoms, 12 bands, 67 irreducible k-points): 6 s on 4 vCPUs (AMD EPYC).", "BoltzTraP2, band interpolation and search for valleys (18 atoms, 12 bands, 67 irreducible k-points): 2 s on 4 vCPUs (AMD EPYC).", "Together these used 1.9 vCPU-hours."]}}